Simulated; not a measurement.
{"formula": "ScMgZrIr", "space_group": "F-43m", "property": "relaxed structure and formation energy", "method": {"name": "r²SCAN", "program": "dft", "known_error": "On alloys and other crystals with few anions or none in our tests, it missed measured formation enthalpies by 0.05 eV per atom and volumes by 1.5% on average. Its competing phases and elements may have used any of our builds. Put on one zero, their energies agreed within 0.13 meV per atom in nine of ten, but about one magnetic run in fifty ended in another state."}, "notes": ["A learned potential took the relaxation's first steps, and DFT finished it. No distortion of lower symmetry was looked for, except any that an order of spins or orbitals brings, so the crystal may be unstable against one.", "The values with spin–orbit coupling rest on a further run, with no atom moved. All the others leave it out.", "The hull is built from a list of measured and predicted phases of these elements, in the same method. Most of those were relaxed by a learned potential and then loosely by DFT, which in a few left the potential's cell as it was.", "In our tests the cohesive energies of 22 transition metals missed by 0.4 eV per atom on average, and a compound carries its elements' errors in proportion.", "Our list of phases has no other structure of this formula, so none was compared."], "caution": "Some of these results are doubtful; see the notes after them.", "values": {"formation_energy_eV_per_atom": -0.533, "energy_above_hull_meV_per_atom": 95, "cohesive_energy_eV_per_atom": 5.17, "band_gap_eV": 0.0, "states_at_fermi_level_per_eV_per_atom": 0.18, "unenhanced_sommerfeld_coefficient_mJ_per_K2_per_mol_of_atoms": 0.42, "density_g_per_cm3": 7.79, "volume_Å3_per_atom": 18.8, "magnetic_order": "none", "formation_energy_with_spin_orbit_eV_per_atom": -0.537, "band_gap_with_spin_orbit_eV": 0.0, "states_at_fermi_level_with_spin_orbit_per_eV_per_atom": 0.18, "dimensions_of_bonding": 3, "is_polar": false, "nearest_neighbours_Å": {"Mg–Zr": 2.9, "Sc–Ir": 2.9, "Sc–Mg": 2.9}, "neighbours": {"Sc": "4 Mg at 2.90 Å, 4 Ir at 2.90 Å and 6 Zr at 3.35 Å", "Mg": "4 Zr at 2.90 Å, 4 Sc at 2.90 Å and 6 Ir at 3.35 Å", "Zr": "4 Mg at 2.90 Å, 4 Ir at 2.90 Å and 6 Sc at 3.35 Å", "Ir": "4 Sc at 2.90 Å, 4 Zr at 2.90 Å and 6 Mg at 3.35 Å"}, "lowest_mixture_of_other_formulas": [{"formula": "ScZrIr", "space_group": "Pnma", "share_of_atoms": 0.75, "formation_energy_eV_per_atom": -0.838, "structure_is_by_analogy": true}, {"formula": "Mg", "share_of_atoms": 0.25}], "energy_above_that_mixture_meV_per_atom": 95}, "structure": {"cell": {"a": 6.701}, "sites": [["Sc", "4a", 0, 0, 0], ["Mg", "4c", 0.25, 0.25, 0.25], ["Zr", "4b", 0.5, 0.5, 0.5], ["Ir", "4d", 0.75, 0.75, 0.75]], "relaxed_in": "r²SCAN", "before_relaxation": {"source": "a calculated one from the Open Quantum Materials Database", "space_group": "F-43m", "cell": {"a": 6.714}, "sites": [["Sc", "4a", 0, 0, 0], ["Mg", "4c", 0.25, 0.25, 0.25], ["Zr", "4b", 0.5, 0.5, 0.5], ["Ir", "4d", 0.75, 0.75, 0.75]]}}, "notes_on_the_results": {"notes": ["The states at the Fermi level are averaged over about 0.1 eV. Its bands overlap so little that this average may be what gives it most of them, so they and the Sommerfeld coefficient are only rough.", "The formation energy is relative to hcp Sc (ferromagnetic in r²SCAN, unlike the real metal; the moments lower that metal by about 40 meV per Sc atom), hcp Mg, ω-Zr (lower in r²SCAN than its usual form) and fcc Ir.", "No lower state came from starting with parallel or opposed spins.", "It has no gap, as the valence and conduction bands overlap, by at least 0.12 eV.", "With spin–orbit coupling any gap is at most 0.02 eV.", "Its bands, in r²SCAN, touch or overlap only slightly, and that functional can close a real gap."]}, "run_times": {"relaxation_and_ground_state": ["The learned potential PET-MAD, first guess at the structure, which DFT may not use (4 atoms): 15 s on 4 vCPUs (AMD EPYC).", "r²SCAN single point, 8 runs: from 5 s (4 atoms, 8×8×8 k-mesh, light settings) to 34 s (8 atoms, 256 k-points, spin-polarised, light settings) on 4 vCPUs (Intel Xeon), summing to 1.7 min.", "r²SCAN relaxation, 2 runs (4 atoms, 4 steps): 9 s (8×8×8 k-mesh) and 18 s (14×14×14 k-mesh) on 4 vCPUs (Intel Xeon).", "r²SCAN single point with band energies, 3 runs (4 atoms, 9×9×9 k-mesh): from 6 s (bands at 18 k-points) to 18 s (bands at 333 k-points) on 4 vCPUs (Intel Xeon), summing to 40 s.", "r²SCAN single point with density of states (4 atoms, 12×12×12 k-mesh): 18 s on 4 vCPUs (Intel Xeon).", "r²SCAN+SOC single point with density of states (4 atoms, 12×12×12 k-mesh): 22 s on 16 vCPUs (Intel Xeon).", "r²SCAN+SOC single point with band energies (4 atoms, 12×12×12 k-mesh, bands at 10 k-points): 33 s on 4 vCPUs (Intel Xeon).", "Together these used 22 vCPU-minutes."]}}